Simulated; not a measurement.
{"series": "Ga on In's site in In2O3, at each charge, as a scatterer of heat", "what_changes": "the charge", "about": "These values are gathered from the members' own records, and the series may have further members that aren't given here. A pair of members is compared in the methods that have both. The methods disagree on it if two put it in opposite orders, each by more than any stated margin, and it's otherwise too close to tell if one is within that margin. Signs are counted likewise. A percentage is null where the mean size is within the margin. Agreement between methods doesn't show that they're right.", "quantities": [{"quantity": "the thermal resistivity that 1e20 defects per cm³ add at 300 K, in m K/kW", "methods_and_checks": ["Each value is from VASP's force constants in that method, our T-matrix for one defect, and phono3py's Boltzmann equation, with our own sum over the three lowest branches. HSE06 and PBEsol take part of their force constants from r²SCAN, so the three aren't independent. Scattering by free carriers is left out, and for dopants that give them the measured added resistivity is typically four times r²SCAN's. For other impurities r²SCAN's is typically off by a factor of 1.6, either way. Both missed our pass mark of 1.5. Defects nearly always lower the conductivity, so the tally of signs says little here."], "members": [{"member": "a charge of +2", "note": "It's rough in every method, for a reason that its own record gives. It's at 8a (0, 0, 0).", "r²SCAN": 35.4, "HSE06": 31.1, "PBEsol": 35.7}, {"member": "a charge of 0", "note": "It's at 8a (0, 0, 0).", "r²SCAN": 2.33, "HSE06": 2.03, "PBEsol": 2.37}], "agreement": {"all methods": {"on_each_member's_sign": {"agree": 2, "disagree": 0}, "on_each_pair's_order": {"agree": 1, "disagree": 0}}, "HSE06 against r²SCAN": {"on_each_member's_sign": {"agree": 2, "disagree": 0}, "on_each_pair's_order": {"agree": 1, "disagree": 0}, "mean_difference": -2.3, "mean_absolute_difference_as_percent_of_the_mean_size": 12.2, "mean_absolute_difference_in_changes_between_members_as_percent_of_their_mean_size": 12.1}, "PBEsol against r²SCAN": {"on_each_member's_sign": {"agree": 2, "disagree": 0}, "on_each_pair's_order": {"agree": 1, "disagree": 0}, "mean_difference": 0.17, "mean_absolute_difference_as_percent_of_the_mean_size": 0.9, "mean_absolute_difference_in_changes_between_members_as_percent_of_their_mean_size": 0.8}}}, {"quantity": "the fall in the conductivity, as a mean over directions, at 300 K with 1e20 defects per cm³, in per cent", "methods_and_checks": ["Each value is from VASP's force constants in that method, our T-matrix for one defect, and phono3py's Boltzmann equation, with our own sum over the three lowest branches. HSE06 and PBEsol take part of their force constants from r²SCAN, so the three aren't independent. Scattering by free carriers is left out, and for dopants that give them the measured added resistivity is typically four times r²SCAN's. For other impurities r²SCAN's is typically off by a factor of 1.6, either way. Both missed our pass mark of 1.5. Defects nearly always lower the conductivity, so the tally of signs says little here."], "members": [{"member": "a charge of +2", "note": "It's rough in every method, for a reason that its own record gives. It's at 8a (0, 0, 0).", "r²SCAN": 31.3, "HSE06": 27.6, "PBEsol": 30.3}, {"member": "a charge of 0", "note": "It's at 8a (0, 0, 0).", "r²SCAN": 2.9, "HSE06": 2.4, "PBEsol": 2.8}], "agreement": {"margin": 1.0, "all methods": {"on_each_member's_sign": {"agree": 2, "disagree": 0}, "on_each_pair's_order": {"agree": 1, "disagree": 0}}, "HSE06 against r²SCAN": {"on_each_member's_sign": {"agree": 2, "disagree": 0}, "on_each_pair's_order": {"agree": 1, "disagree": 0}, "mean_difference": -2.1, "mean_absolute_difference_as_percent_of_the_mean_size": 12.3, "mean_absolute_difference_in_changes_between_members_as_percent_of_their_mean_size": 11.3}, "PBEsol against r²SCAN": {"on_each_member's_sign": {"agree": 2, "disagree": 0}, "on_each_pair's_order": {"agree": 1, "disagree": 0}, "mean_difference": -0.55, "mean_absolute_difference_as_percent_of_the_mean_size": 3.2, "mean_absolute_difference_in_changes_between_members_as_percent_of_their_mean_size": 3.2}}}, {"quantity": "the guest's mean stiffness against being moved alone, as a change in per cent from that of the atom that it replaces", "methods_and_checks": ["Each value is from VASP's force constants in that method, our T-matrix for one defect, and phono3py's Boltzmann equation, with our own sum over the three lowest branches. HSE06 and PBEsol take part of their force constants from r²SCAN, so the three aren't independent. Scattering by free carriers is left out, and for dopants that give them the measured added resistivity is typically four times r²SCAN's. For other impurities r²SCAN's is typically off by a factor of 1.6, either way. Both missed our pass mark of 1.5."], "members": [{"member": "a charge of +2", "note": "It's rough in every method, for a reason that its own record gives. It's at 8a (0, 0, 0).", "r²SCAN": 11.0, "HSE06": 12.0, "PBEsol": 9.0}, {"member": "a charge of 0", "note": "It's at 8a (0, 0, 0).", "r²SCAN": -24.0, "HSE06": -27.0, "PBEsol": -26.0}], "agreement": {"margin": 2.0, "all methods": {"on_each_member's_sign": {"agree": 2, "disagree": 0}, "on_each_pair's_order": {"agree": 1, "disagree": 0}}, "HSE06 against r²SCAN": {"on_each_member's_sign": {"agree": 2, "disagree": 0}, "on_each_pair's_order": {"agree": 1, "disagree": 0}, "mean_difference": -1.0, "mean_absolute_difference_as_percent_of_the_mean_size": 11.4, "mean_absolute_difference_in_changes_between_members_as_percent_of_their_mean_size": 11.4}, "PBEsol against r²SCAN": {"on_each_member's_sign": {"agree": 2, "disagree": 0}, "on_each_pair's_order": {"agree": 1, "disagree": 0}, "mean_difference": -2.0, "mean_absolute_difference_as_percent_of_the_mean_size": 11.4, "mean_absolute_difference_in_changes_between_members_as_percent_of_their_mean_size": 0.0}}}]}